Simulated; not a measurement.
{"formula": "SrTh2Se5", "space_group": "P2_1/c", "property": "electric field gradients and quadrupole couplings", "method": {"name": "r²SCAN+rVV10", "program": "dft", "known_error": "In our tests on 74 crystals, 83 quadrupole couplings of various elements lay typically 10% from the measured ones, and within 25% four times in five, though small ones can be far off."}, "notes": ["The gradients are for atoms at rest. Vzz is the tensor's principal value of largest size. A coupling is the size of eQVzz/h, for the isotope's tabulated quadrupole moment Q (Stone, IAEA, INDC(NDS)-0833, 2021). A site's number counts its element's sites in the structure's order.", "Spin–orbit coupling is left out, which can move the gradients at and beside Th. In our tests it moved some heavy elements' by next to nothing, and Bi's in Bi₂Se₃ by over half.", "We haven't compared a gradient at Th1 and Th2 with measurement, so the known error doesn't cover it.", "The remaining notes are on the crystal's structure and ground state.", "The gap in r²SCAN+rVV10 is typically 20 to 30% too narrow, by our tests.", "With spin–orbit coupling a gap in r²SCAN+rVV10 is usually too narrow, so it needn't be nearer the real one than the gap without."], "caution": "Some of these results are doubtful; see the notes after them.", "values": {"sites": {"Sr": {"Vzz_1e21_V_per_m2": 3.73, "asymmetry": 0.78, "Vzz_axis": "at 71° to its shortest bond (to Se)", "isotope": "87Sr", "quadrupole_coupling_size_MHz": 27.5, "highest_NQR_line_MHz": 4.35}, "Th1": {"Vzz_1e21_V_per_m2": 17.0, "asymmetry": 0.42, "isotope": "229Th", "quadrupole_coupling_size_MHz": 1280, "highest_NQR_line_MHz": 372}, "Th2": {"Vzz_1e21_V_per_m2": 13.8, "asymmetry": 0.64, "isotope": "229Th", "quadrupole_coupling_size_MHz": 1040, "highest_NQR_line_MHz": 292}, "Se1": {"Vzz_1e21_V_per_m2": 5.68, "asymmetry": 0.99}, "Se2": {"Vzz_1e21_V_per_m2": 4.23, "asymmetry": 0.37}, "Se3": {"Vzz_1e21_V_per_m2": -6.25, "asymmetry": 0.63}, "Se4": {"Vzz_1e21_V_per_m2": -4.02, "asymmetry": 0.21}, "Se5": {"Vzz_1e21_V_per_m2": -4.98, "asymmetry": 0.65}}}, "structure": {"cell": {"a": 8.753, "b": 7.914, "c": 12.547, "beta": 89.96}, "sites": [["Sr", "4e", 0.0058, 0.0372, 0.1735], ["Th", "4e", 0.2478, 0.5751, 0.009], ["Th", "4e", 0.4983, 0.5198, 0.3207], ["Se", "4e", 0.0426, 0.174, 0.4116], ["Se", "4e", 0.263, 0.6968, 0.782], ["Se", "4e", 0.2743, 0.1714, 0.6859], ["Se", "4e", 0.2768, 0.541, 0.5013], ["Se", "4e", 0.4564, 0.1618, 0.3996]], "relaxed_in": "r²SCAN+rVV10", "starting_structure": "a measured one from the Crystallography Open Database"}, "ground_state": {"method": "r²SCAN+rVV10", "program": "dft", "energy_above_hull_meV_per_atom": 0, "magnetic_order": "none"}, "notes_on_the_results": {"notes": ["Where the asymmetry is near 1, Vzz's sign and axis say little.", "The remaining notes are on the crystal's structure and ground state.", "The ground state's band edges weren't searched for again with spin–orbit coupling, so its gap with that may be too wide."]}, "run_times": {"this_property": ["r²SCAN+rVV10 single point with electric field gradients (32 atoms, 48 k-points): 35 s on 16 vCPUs (Intel Xeon)."]}}